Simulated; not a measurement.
{"formula": "CaO", "space_group": "Fm-3m", "property": "the elastic constants, and the bulk, shear and Young's moduli, in a hybrid", "method": {"name": "small strains in a hybrid, starting from the crystal as relaxed in r²SCAN0", "program": "dft", "run_in": "r²SCAN0", "as_run": ["The DFT code strained the relaxed crystal in r²SCAN0. Its stresses are corrected for a coarse k-mesh by runs of r²SCAN."], "in_general": "The crystal is strained slightly along each independent direction, in the hybrid that relaxed it and its own magnetic order. Each cell's atoms are relaxed on a coarse k-mesh, and r²SCAN's change of stress on a fine one corrects for that, except in a magnetic or correlated insulator, or where a strain nearly closes r²SCAN's gap. The moduli are Hill's means at 0 K. The DFT code relaxes the crystal and each strained cell's atoms, and gives the stresses. Our own scripts combine them and fit the constants."}, "notes": ["The DFT code strained the relaxed crystal in r²SCAN0. Its stresses are corrected for a coarse k-mesh by runs of r²SCAN."], "values": {"bulk_modulus_in_GPa": 122, "shear_modulus_in_GPa": 86, "Young's_modulus_in_GPa": 208}, "structure": {"cell": {"a": 4.779}, "sites": [["Ca", "4a", 0, 0, 0], ["O", "4b", 0.5, 0.5, 0.5]], "relaxed_in": "r²SCAN0", "starting_structure": "a measured one from the Crystallography Open Database"}, "notes_on_the_results": {"notes": ["Elastic constants in GPa (atoms relaxed under strains of about 1%): C₁₁ = 242, C₁₂ = 62.4, C₄₄ = 83.0.", "A polycrystal, by Hill's mean: bulk modulus 122 GPa, shear modulus 85.6 GPa, Young's modulus 208 GPa, Poisson's ratio 0.22.", "Held at the hybrid's lattice and not its own, and with its atoms relaxed, r²SCAN gives a bulk modulus of 122 GPa and a shear modulus of 83.9 GPa."]}, "run_times": {"this_calculation": ["r²SCAN relaxation in a fixed cell for the elastic constants, 3 runs (2 atoms, 9×9×9 k-mesh, 1 step): 2 to 4 s each on 4 vCPUs (AMD EPYC), summing to 10 s.", "r²SCAN0 relaxation in a fixed cell for the elastic constants, 2 runs (2 atoms, 5×5×5 k-mesh, 1 step): 8 to 9 s each on 16 vCPUs (AMD EPYC).", "r²SCAN single point for the elastic constants, 4 runs (2 atoms): from 1 s (5×5×5 k-mesh) to 3 s (9×9×9 k-mesh) on 4 vCPUs (AMD EPYC), summing to 8 s.", "Together these used 5.7 vCPU-minutes."]}}